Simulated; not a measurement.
{"formula": "K2NbBr6", "space_group": "I4/mmm", "property": "refractive index and optical absorption", "method": {"name": "r²SCAN+rVV10 by independent particles, moved to HSE06's gap, without excitons, local fields, phonons or spin–orbit coupling", "program": "dft", "known_error": "We have no test on magnets, and in our tests on 54 other crystals with direct gaps over 1.2 eV, it missed the refractive index measured below the gap by 3% on average."}, "notes": ["The onsets share the error of HSE06's gap. In our one test on a magnet of a 4d or 5d metal HSE06's gap was about 2 eV wider than the measured one, and in 44 magnetic insulators of 3d metals it missed by 0.7 eV on average.", "Coordinates of k are in the reciprocal axes of the conventional cell.", "The remaining notes are on the crystal's structure and ground state.", "Without a U, the gap in r²SCAN+rVV10 of a compound with moments on an open d shell can be several times too narrow.", "r²SCAN+rVV10 can choose the wrong magnetic order, or give one to a crystal that really has none."], "caution": "Some of these results are doubtful; see the notes after them.", "values": {"refractive_index_at_long_wavelengths": 1.99, "electronic_permittivity": 3.95, "refractive_index_at_589_nm": 2.06, "refractive_index_at_589_nm_by_polarisation": {"across c": 2.01, "along c": 2.17}, "birefringence_at_long_wavelengths": 0.124, "birefringence_at_589_nm": 0.167, "abbe_number": null, "onset_of_direct_absorption_at_1_per_μm_eV": 1.74, "onset_above_band_gap_eV": 0.49, "onset_of_direct_absorption_at_10_per_μm_eV": 3.33, "direct_absorption_at_589_nm_per_μm": 0.14, "efficiency_of_an_ideal_solar_cell_0.5_μm_thick_by_direct_absorption_percent": 8.7}, "structure": {"cell": {"a": 7.614, "c": 9.696}, "sites": [["K", "4d", 0, 0.5, 0.25], ["Nb", "2a", 0, 0, 0], ["Br", "4e", 0, 0, 0.2598], ["Br", "8h", 0.2416, 0.2416, 0]], "relaxed_in": "r²SCAN+rVV10", "starting_structure": "a calculated one from the Alexandria database"}, "ground_state": {"method": "r²SCAN+rVV10", "program": "dft", "energy_above_hull_meV_per_atom": 12, "magnetic_order": "ferromagnetic", "kind_of_order_is_decided_in_this_method": false}, "notes_on_the_results": {"notes": ["Every transition is moved up by 1.07 eV, which makes the least direct gap 1.24 eV, as in HSE06. That is also its band gap.", "The transition across r²SCAN+rVV10's least direct gap, at the zone-boundary point k = (0.5, 0.5, 0), is forbidden or nearly so: its Kane energy 2|p|²/m is under 0.01 eV. The first transition at that point whose mean Kane energy is 1 eV or more lies 2.07 eV higher.", "Direct absorption that is under 1 per μm, but can still matter in a thick piece, begins at the least direct gap of 1.24 eV.", "The polarisations' onsets lie close together: their spread, from where one reaches 1 per μm to where all do, is 0.05 eV.", "Up to 8 eV, the mean ε₂, smoothed by 0.1 eV, has peaks of 0.20 at 1.8 eV, 3.5 at 3.5 eV, 4.2 at 4.0 eV and 4.2 at 6.5 eV.", "Light of 589 nm lies above the direct gap, so the index there is the real part of a complex one, which we haven't tested and which can change fast with the wavelength. The mean index rises by 0.1321 from 656 to 486 nm, for an Abbe number of 8.1, which doesn't count, since the crystal absorbs at or near those wavelengths.", "Sunlight (AM1.5G) offers 37.8 mA/cm² above the band gap of 1.24 eV, of which a film 500 nm thick on a mirror, with no reflection at its front, absorbs 10.4. With only the radiative loss of a perfect absorber with that gap, a film's efficiency would be 8.7%. That is as uncertain as the absorption near the edge.", "The shift exceeds the gap that it corrects, so the strength of the absorption near the edge is uncertain. Where that absorption is strong, the index is uncertain too, even at long wavelengths. In a magnet one shift for all transitions is crude, and those within an ion's own shell, which colour many such crystals, are missing.", "The remaining notes are on the crystal's structure and ground state.", "The crystal's relaxation began in space group Fm-3m with 9 atoms in the primitive cell, and didn't keep that symmetry.", "The crystal lies 12 meV per atom above another structure of this formula, one built by analogy with a form of K₂NbCl₆, in space group P4/mnc.", "The magnetic order is undecided, since the lowest states are too close to rank with confidence.", "The gap depends on the order: in r²SCAN+rVV10 and on the same k-points, another state, with opposed spins and no net moment, has a gap that is 0.16 eV wider."]}, "run_times": {"this_property": ["HSE06 single point with band energies (9 atoms, 3×3×3 k-mesh, bands at 4 k-points, spin-polarised): 28 s on 16 vCPUs (Intel Xeon).", "r²SCAN+rVV10 single point with independent-particle optics (9 atoms, 5×5×5 k-mesh, 92 bands, k·p interpolation between the k-points, spin-polarised): 56 s on 4 vCPUs (Intel Xeon).", "r²SCAN+rVV10 single point with independent-particle optics (9 atoms, 5×5×5 k-mesh, 1 k-point for the optics, 18 empty bands, spin-polarised): 69 s on 4 vCPUs (Intel Xeon).", "Together these used 16 vCPU-minutes."]}}